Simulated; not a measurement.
{"formula": "Zr6FeGe2", "space_group": "P-62m", "property": "magnetic moments under pressure", "method": {"name": "r²SCAN, from cells of slightly less and more volume with the shape and atoms relaxed, at 0 K", "program": "dft", "known_error": "In our tests of r²SCAN on three strongly magnetic metals, the net moment's fall with pressure was within 12% of the measured one in two of them, but three times too small in YFe₂, and in 29 crystals whose d ln m/d ln V was 1 or more, another meta-GGA found no magnetic order in half, and typically differed by a factor of two in the rest."}, "notes": ["The remaining notes are on the crystal's structure and ground state.", "r²SCAN puts the magnetic metals Cr, Fe and Co too low in energy beside many of their compounds, so one that has been made can seem unstable, most of all where that element is among its competing phases.", "r²SCAN can give a metal moments that are too large, or that the real one lacks, and can choose the wrong order."], "caution": "The crystal's structure or ground state is in some doubt; see the notes after the results.", "structure": {"cell": {"a": 7.473, "c": 3.71}, "sites": [["Zr", "3f", 0.4111, 0, 0], ["Zr", "3g", 0.7525, 0, 0.5], ["Fe", "1a", 0, 0, 0], ["Ge", "2d", "1/3", "2/3", 0.5]], "relaxed_in": "r²SCAN", "starting_structure": "a calculated one from the Alexandria database"}, "values": {"log_moment_slope_with_log_volume": 4.42, "hydrostatic_bulk_modulus_GPa": 106}, "ground_state": {"method": "r²SCAN", "program": "dft", "energy_above_hull_meV_per_atom": 68, "magnetic_order": "ferromagnetic", "kind_of_order_is_decided_in_this_method": false}, "notes_on_the_results": {"notes": ["With 2% less and more volume (steps of 0.02 in ln V), and the shape and atoms relaxed, in the same magnetic order, the pressure changes by +2.10 and −2.13 GPa, which is a bulk modulus of 106 GPa. Each 1% of volume changes a by 0.17% and c by 0.66%.", "The integral of the spin density's size, which is 0.42 μB per atom, changes by −10.67% when squeezed and by +7.01% when stretched, so d ln m/d ln V is 4.42. The net moment changes by −0.384 and +0.209 μB per formula unit.", "The remaining notes are on the crystal's structure and ground state.", "The magnetic order is undecided, since the lowest states are too close to rank with confidence."]}, "run_times": {"this_property": ["r²SCAN relaxation in a fixed cell, 7 runs (9 atoms, 637 k-points, spin-polarised): from 29 s (2 steps) to 79 s (3 steps) on 16 vCPUs (Intel Xeon), summing to 4.9 min."]}}